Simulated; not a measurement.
{"formula": "ZrAuZn", "space_group": "Immm", "property": "Bader charges", "method": {"name": "r²SCAN, with Bader's analysis of the density", "program": "our DFT code", "known_error": "In our tests on over 100 crystals, our DFT code's and VASP's mean charges of an element differed by 0.01 e in the median, and by about 0.3 e at most, in perchlorates, where our DFT code's match a calculation with all the electrons."}, "notes": ["A Bader charge is not an oxidation state: in a salt it's usually smaller, and in an alloy it also counts how the atoms share the space.", "Our own script averages the atoms' charges, and gives any maximum of the density on a bond between two like atoms of a non-metal or metalloid to those atoms.", "Electrons between the atoms, as in an electride, count as an atom's unless the density has a maximum there.", "The values leave out spin–orbit coupling."], "structure": {"cell": {"a": 4.547, "b": 5.798, "c": 7.979}, "sites": [["Zr", "4g", 0, 0.2525, 0], ["Au", "4i", 0, 0, 0.3254], ["Zn", "4j", 0.5, 0, 0.1607]], "relaxed_in": "r²SCAN", "starting_structure": "a calculated one from the Alexandria database"}, "values": {"mean_charges_e": {"Zr": 1.39, "Au": -1.27, "Zn": -0.11}, "mean_basin_volumes_Å3": {"Zr": 14.7, "Au": 23.1, "Zn": 14.8}}, "ground_state": {"method": "r²SCAN", "program": "our DFT code", "energy_above_hull_meV_per_atom": 19, "magnetic_order": "none"}, "notes_on_the_results": {"notes": ["The remaining notes are on the crystal's structure and ground state.", "The crystal lies 19 meV per atom above another structure of this formula, one from Alexandria in space group P6_3/mmc."]}, "run_times": {"this_property": ["Our DFT code, r²SCAN single point with Bader charges (6 atoms, 1,008 k-points): 34 s on 4 vCPUs (Intel Xeon)."]}}